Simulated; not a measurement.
{"formula": "CeTh3O8", "space_group": "Pm-3m", "property": "effective masses", "method": {"name": "r²SCAN without spin–orbit coupling or phonons, as the bare bands' conductivity masses, averaged over each edge's carriers at 300 K", "program": "Our DFT code and BoltzTraP2 26.3.1"}, "notes": ["The distance to the next band is the least at one k-point, among the states within 0.1 eV of the edge.", "In reality an actinide's 5f bands are much changed by spin–orbit coupling and by correlation, which are left out, so the figures for any edge that is made of them are only a rough guide.", "The remaining notes are on the crystal's structure and ground state.", "The gap in r²SCAN is typically 20 to 30% too narrow, by our tests.", "With spin–orbit coupling a gap in r²SCAN is usually too narrow, so it needn't be nearer the real one than the gap without."], "caution": "Some of these results are doubtful; see the notes after them.", "values": {"electron_mass_mₑ": 12, "electron_density_of_states_mass_mₑ": 20, "effective_density_of_conduction_states_at_300_K_per_cm3": 2.2e+21, "conduction_bottom_at": "X", "distance_to_the_next_conduction_band_eV": 0.0, "hole_mass_mₑ": 1.4, "hole_density_of_states_mass_mₑ": 5.6, "effective_density_of_valence_states_at_300_K_per_cm3": 3.3e+20, "valence_top_at": "M", "distance_to_the_next_valence_band_eV": 0.0}, "structure": {"cell": {"a": 5.563}, "sites": [["Ce", "1a", 0, 0, 0], ["Th", "3c", 0, 0.5, 0.5], ["O", "8g", 0.2479, 0.2479, 0.2479]], "relaxed_in": "r²SCAN", "starting_structure": "a calculated one from the Alexandria database"}, "ground_state": {"method": "r²SCAN", "program": "our DFT code", "energy_above_hull_meV_per_atom": 7, "magnetic_order": "none"}, "repeats": [{"of": "a calculation of effective masses", "report": ["Carrier masses, on the structure that our DFT code relaxed, by BoltzTraP2 on VASP's bands in r²SCAN without spin–orbit coupling, whose gap is 2.10 eV. They are averaged over the carriers in all of a band edge's valleys at 300 K, with one relaxation time.", "Electrons, whose edge lies at X: 11.5 mₑ in all directions. Their density-of-states mass, with all bands and valleys, is 23.7 mₑ. At the edge's own wavevector, the next band lies 0.15 eV higher. Among the states within 0.1 eV of the edge, that vertical distance falls to zero.", "Holes, whose edge lies at M: 1.36 mₑ in all directions. Their density-of-states mass, with all bands and valleys, is 5.97 mₑ. Two bands meet at the edge, to within 5 meV.", "Each run chooses its own uniform k-mesh, which here has 500 points, so part of any difference from another run may be the mesh's.", "In reality an actinide's 5f bands are much changed by spin–orbit coupling and by correlation, which are left out, so the figures for any edge that is made of them are only a rough guide."], "run_times": {"this_calculation": ["BoltzTraP2, band interpolation and Boltzmann transport (12 atoms, 12 bands, 251 irreducible k-points): 12 s on 4 vCPUs (Intel Xeon)."]}}], "notes_on_the_results": {"notes": ["Two bands meet at the valence top, to within 5 meV.", "The conduction band may be cerium's 4f, which r²SCAN misplaces."], "on_the_method": {"known_error": "We have no test on bands as narrow as its electrons', whose masses depend strongly on the functional, and whose real carriers often hop as small polarons."}}, "run_times": {"this_property": ["Our DFT code, r²SCAN single point with band energies, 2 runs (12 atoms, 54 k-points): 11 s (bands at 28 k-points) and 16 s (bands at 110 k-points) on 4 vCPUs (Intel Xeon).", "Our DFT code, r²SCAN single point with band energies, 3 runs (12 atoms, 54 k-points): from 9 s (bands at 153 k-points) to 16 s (bands at 320 k-points) on 16 vCPUs (Intel Xeon), summing to 38 s.", "BoltzTraP2, band interpolation and Boltzmann transport (12 atoms, 12 bands, 251 irreducible k-points): 8 s on 4 vCPUs (Intel Xeon).", "Together these used 12 vCPU-minutes."]}}